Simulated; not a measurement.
{"material": "A free film of monoclinic (P2₁/c) HfO2 with (111) faces, 5 layers of cations thick, at its crystal's own lattice, with 4 × (O replaced by 2 F) on each face of the cell", "series": ["A free film of monoclinic (P2₁/c) HfO2 with (111) faces, 5 layers of cations thick, at its crystal's own lattice, with both faces ended alike. What changes is the ending.", "A free film of HfO2 with faces that come from the fluorite cube's {111}, 5 layers of cations thick, at its crystal's own lattice, with 4 × (O replaced by 2 F) on each face of the cell. What changes is the phase and its face.", "A free film of monoclinic (P2₁/c) HfO2 with (111) faces, 5 layers of cations thick, at its crystal's own lattice, with n × (O replaced by 2 F) on each face of the cell. What changes is the number n.", "A free film of a compound in the phase monoclinic (P2₁/c) with (111) faces, 5 layers of cations thick, at its crystal's own lattice, with 4 × (O replaced by 2 F) on each face of the cell. What changes is the compound.", "A free film of monoclinic (P2₁/c) HfO2 with (111) faces, at its crystal's own lattice, with 4 × (O replaced by 2 F) on each face of the cell. What changes is the thickness."], "method": "Plane-wave PAW DFT in VASP 6.6.1, with static nuclei and a 600 eV cutoff, on a neutral periodic film of Hf20O32F16 with 14 Å of vacuum and a dipole correction. It was cut from the crystal's r²SCAN+rVV10 structure (indexed on a cell of 5.087, 5.183 and 5.249 Å at 90.0°, 99.3° and 90.0°), with a face of 7.262 × 7.377 Å at 114.9°. Energies are on a 1×2 k-mesh that is shifted off Γ. Levels are on a 2×2 one with Γ, which can miss a band's edge, and so are HSE06's energies, as differences from r²SCAN+rVV10's. One-shot HSE06 is HSE06's energy and levels on r²SCAN+rVV10's orbitals, without self-consistency. There is no vibrational energy, substrate or electrode. The learned potential PET-MAD, with an electrostatic term of ours, relaxed 1585 arrangements of a face on 3 cuts of the crystal, with the inside held, and then 74 whole films. It also relaxed 2 starts made from the forms that like films take at another thickness or strain, in a smaller cell or in a like compound. With steps from PET-MAD, r²SCAN+rVV10 relaxed 7 structures, and this is the lowest that keeps the phase. The others ended +0.15, +0.48, +0.55, +0.61, +0.82 and +0.89 eV from it. No larger cell was searched, and no other phase unless this film or a like one fell into it. Every atom was free, with no symmetry. The other functionals' values are single points on that structure and on its crystal's. By our own marks, a film keeps its phase if at most a twentieth of its middle layers' bonds break, as few are new, and as vectors they lie within 0.42 Å of the crystal's on average. A bond that moves by over 1.2 Å counts as broken.", "known_errors": ["We have no measured energy for this sort of ending.", "The crystals' ionisation energies in HSE06, one-shot or self-consistent, against 9 from photoemission on oxides and GaN: 7% off on average (our mark is 10%), and 3 are too large in size; the changes between them are 71% off (mark 50%), and 24 of 27 go the right way. This missed our marks.", "A search with twice the effort, from another seed, found a lower form, by over 0.02 J/m², in 3 of 34 films with an ending or moved ions that keep their phase. The largest gain was 0.09 J/m², or 8% of their mean surface energy.", "The records give the forms so found, but a film with no such start may have missed as much.", "In PBEsol, Quantum ESPRESSO's energies for each area differ from VASP's by 1.1% on average, in 82 of our bare films.", "On average over the 348 of our bare HfO2 films that had both, one-shot HSE06 differs from self-consistent HSE06 by 0.3% in the energy for each area, +0.05 eV (+0.6%) in the ionisation energy and +0.13 eV (+2.5%) in the gap.", "Another code, our DFT code, with its own PAW files, puts the polar, antipolar and tetragonal crystals' r²SCAN+rVV10 energies over the monoclinic's within 2.1 meV per cation of VASP's, and within 3.5%."], "doubts": ["It was cut through a plane of cations, which left at least one face grooved or stepped, with its outer plane only partly filled. Its layers here are equal groups of cations in order of their heights as cut, and one may span two planes."], "thickness_at_the_crystal's_density_nm": 1.41, "r²SCAN+rVV10_phase": "Of the 61 bonds that its middle has as cut, it has broken 0, and it has made 0 new. As vectors they lie 0.08 Å from the crystal's. The coordination there is 6.7. So it keeps its phase.", "energies": {"about": "The film's energy over that of its crystal and the gases, for the area of its two faces, so it's their mean. The cell takes up 16 HF and gives off 8 H2O, as free molecules at 0 K.", "surface_energy_J_per_m2": {"r²SCAN+rVV10": -0.809, "r²SCAN": -1.0, "PBEsol": -0.779, "LDA": -0.834, "one-shot HSE06": -0.89}, "the_compound's_usual_phase": "monoclinic (P2₁/c)", "the_film's_energy_over_that_phase's_crystal_and_the_gases_meV_per_cation": {"r²SCAN+rVV10": -245.5, "r²SCAN": -303.4, "PBEsol": -236.3, "LDA": -252.9, "one-shot HSE06": -269.8}, "coverage": "8.23 × (O replaced by 2 F) per nm²", "energy_of_the_change_from_the_bare_film_eV": {"for": "each (O replaced by 2 F)", "r²SCAN+rVV10": -1.925, "r²SCAN": -1.886, "PBEsol": -1.653, "LDA": -1.879, "one-shot HSE06": -1.699, "methods_agree_on_the_sign": "yes"}}, "r²SCAN+rVV10_stress": {"about": "The film's stress beyond its crystal's, as the mean of its two faces. It's positive where a face would shrink, and x is along the cell's first axis.", "surface_stress_N_per_m": {"xx": 1.49, "yy": 1.4, "xy": -0.06}}, "levels_eV": {"the_top's_vacuum_over_the_bottom's": {"r²SCAN+rVV10": 0.82, "r²SCAN": 0.82, "PBEsol": 0.75, "LDA": 0.73}, "about_the_edges": "Against the vacuum beside each face. The film's own edges are its last filled and first empty levels, wherever in the film they lie. The crystal's edges are those of the bulk, placed by the mean potential at the middle layers' cations, so they leave out surface states and confinement.", "the_film's_own_edges": {"r²SCAN+rVV10": {"top": {"ionisation_energy": 9.52, "electron_affinity": 4.87}, "bottom": {"ionisation_energy": 8.71, "electron_affinity": 4.05}, "gap": 4.66}, "one-shot HSE06": {"top": {"ionisation_energy": 10.26, "electron_affinity": 4.39}, "bottom": {"ionisation_energy": 9.45, "electron_affinity": 3.57}, "gap": 5.88}}, "the_crystal's_edges": {"r²SCAN+rVV10": {"top": {"ionisation_energy": 9.56, "electron_affinity": 5.01}, "bottom": {"ionisation_energy": 8.75, "electron_affinity": 4.19}, "gap": 4.56}, "one-shot HSE06": {"top": {"ionisation_energy": 10.3, "electron_affinity": 4.54}, "bottom": {"ionisation_energy": 9.48, "electron_affinity": 3.73}, "gap": 5.75}}, "change_in_the_crystal's_ionisation_energy_from_the_bare_film_as_the_faces'_mean": {"r²SCAN+rVV10": 1.79, "one-shot HSE06": 1.79, "methods_agree_on_the_sign": "yes"}}, "r²SCAN+rVV10_structure": {"about": "Coordinations are Hoppe's effective ones, with their weighted bond lengths. An anion's charge is Bader's, with its hydrogens'. A face's anions are those down to 1.2 Å under its outer layer of cations.", "space_group_within_0.05_A": "P1", "its_cut_leaves_two_like_faces": false, "the_crystal": {"coordination": 6.8, "bond_A": 2.125, "bader_charge_e": 2.65, "anions": ["4 O on 3 cations at 2.08 Å, -1.30 e", "4 O on 4 cations at 2.19 Å, -1.35 e"]}, "layers_of_cations_from_the_top": {"coordination": [6.3, 6.5, 6.7, 6.5, 6.5], "bond_A": [2.078, 2.112, 2.124, 2.109, 2.098], "bader_charge_e": [2.72, 2.67, 2.66, 2.67, 2.74]}, "each_face's_anions_and_any_foreign_ones_inside": {"top": ["3 F on 1 cation at 1.89 Å, -0.67 e", "4 F on 2 cations at 2.10 Å, -0.73 e", "1 F on 3 cations at 2.25 Å, -0.77 e", "2 O on 3 cations at 2.08 Å, -1.29 e"], "bottom": ["1 F on 1 cation at 1.89 Å, -0.67 e", "6 F on 2 cations at 2.12 Å, -0.74 e", "4 O on 3 cations at 2.11 Å, -1.30 e"], "inside": ["1 F on 3 cations at 2.28 Å, -0.79 e"]}, "cell_A": [[7.262, 0.0, 0.0], [-3.105, 6.691, 0.0], [0.0, 0.0, 31.9]], "fractional_positions": {"F": "0.4679 0.7227 0.7807; 0.5366 0.1361 0.7653; 0.7983 0.9921 0.7189; 0.2191 0.8598 0.7156; 0.7373 0.4668 0.7019; 0.4162 0.6291 0.6984; 0.3228 0.2443 0.6865; 0.0069 0.3461 0.6788; 0.2072 0.1537 0.3552; 0.4880 0.0527 0.3365; 0.6473 0.3234 0.2808; 0.4165 0.8879 0.2712; 0.9905 0.2855 0.2702; 0.7459 0.8659 0.2574; 0.9363 0.6372 0.2483; 0.2643 0.5639 0.2193", "Hf": "0.5024 0.9028 0.7362; 0.2535 0.9832 0.6536; 0.8187 0.0534 0.6525; 0.8511 0.5423 0.6474; 0.2964 0.4652 0.6463; 0.6250 0.6484 0.5657; 0.1843 0.7201 0.5637; 0.6582 0.1260 0.5603; 0.2184 0.1947 0.5563; 0.9871 0.3085 0.4773; 0.5488 0.3790 0.4735; 0.0146 0.7796 0.4710; 0.5825 0.8529 0.4692; 0.3456 0.9588 0.3923; 0.9063 0.0392 0.3878; 0.9535 0.5128 0.3793; 0.3944 0.4567 0.3786; 0.7383 0.6288 0.2979; 0.7206 0.0842 0.2960; 0.2017 0.5959 0.2757", "O": "0.5337 0.0025 0.6712; 0.9425 0.8470 0.6593; 0.1774 0.6743 0.6345; 0.5752 0.5195 0.6272; 0.1336 0.1787 0.6206; 0.7900 0.2774 0.6143; 0.6946 0.9070 0.5989; 0.3500 0.0113 0.5910; 0.8986 0.6575 0.5818; 0.3017 0.5070 0.5777; 0.5389 0.3366 0.5453; 0.9412 0.1819 0.5393; 0.4917 0.8323 0.5326; 0.1414 0.9343 0.5246; 0.0634 0.5683 0.5096; 0.7136 0.6691 0.5018; 0.2661 0.3237 0.4945; 0.6655 0.1669 0.4892; 0.9026 0.9970 0.4578; 0.3069 0.8507 0.4535; 0.8547 0.4896 0.4432; 0.5169 0.5991 0.4341; 0.4240 0.2340 0.4189; 0.0784 0.3253 0.4133; 0.6278 0.9826 0.4084; 0.0270 0.8294 0.4013; 0.2717 0.6613 0.3758; 0.6774 0.5094 0.3594; 0.8737 0.2500 0.3470; 0.7831 0.8882 0.3325; 0.0120 0.6425 0.3201; 0.4117 0.5370 0.3078"}}, "notes_on_the_results": {"doubts": ["It lies on another cut of the crystal than the one that breaks the fewest bonds, on which it ended higher or left its phase. Like films may lie on either cut, and a difference between them can be mainly due to that.", "The bare film that its change counts from lies on another cut of the crystal, so that change includes rearranging the film from one cut to the other."]}, "run_times": ["a crystal's r²SCAN+rVV10 relaxation in VASP, with steps from PET-MAD (12 atoms): 473 s on 16 vCPUs (AMD EPYC).", "a search of the faces with the learned potential PET-MAD, 7 runs (60 to 68 atoms): 140 to 845 s each on 16 vCPUs (AMD EPYC, Intel Xeon).", "a film's r²SCAN+rVV10 relaxation in VASP, with steps from PET-MAD, 8 runs (60 to 68 atoms): 870 to 1,405 s each on 16 vCPUs (AMD EPYC, Intel Xeon).", "relaxations with the learned potential PET-MAD, 4 runs (60 to 68 atoms): 29 to 54 s each on 8 vCPUs (AMD EPYC).", "a film's single points in VASP, in r²SCAN+rVV10, r²SCAN, PBEsol and the LDA, with Bader's charges by critic2, 2 runs (60 to 68 atoms): 888 to 1,341 s each on 16 vCPUs (AMD EPYC, Intel Xeon).", "a film's one-shot HSE06 single point in VASP, after one in r²SCAN+rVV10 (68 atoms): 1,642 s on 32 vCPUs (AMD EPYC).", "a crystal's single points in VASP, in r²SCAN+rVV10, r²SCAN, PBEsol and the LDA, with Bader's charges by critic2 (12 atoms): 330 s on 8 vCPUs (AMD EPYC).", "a crystal's one-shot HSE06 single point in VASP, after one in r²SCAN+rVV10, 2 runs (12 atoms): 135 to 345 s each on 8 vCPUs (AMD EPYC).", "a crystal's single points in VASP, in r²SCAN+rVV10, r²SCAN, PBEsol and the LDA, with Bader's charges by critic2 (12 atoms): 176 s on 16 vCPUs (AMD EPYC).", "a film's one-shot HSE06 single point in VASP, after one in r²SCAN+rVV10 (60 atoms): 1,817 s on 16 vCPUs (AMD EPYC).", "a molecule's r²SCAN+rVV10 relaxation in VASP, and its single points in the other functionals, 2 runs (2 to 3 atoms): 457 to 496 s each on 16 vCPUs (AMD EPYC)."]}